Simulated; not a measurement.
{"formula": "Ni5Te2O12", "space_group": "C2", "property": "electric field gradients and quadrupole couplings", "method": {"name": "r²SCAN+U (U = 2.4 eV on Ni)", "program": "our DFT code", "known_error": "In our tests on 74 crystals, none a known magnet or with a U, 83 quadrupole couplings lay typically 10% from the measured ones, but small ones can be far off, and in four salts with nearly degenerate d orbitals Fe's Mössbauer splittings were mostly 1.6 to 3 times too large."}, "notes": ["The gradients are for atoms at rest. Vzz is the tensor's principal value of largest size. A coupling is the size of eQVzz/h, for the isotope's tabulated quadrupole moment Q (Stone, IAEA, INDC(NDS)-0833, 2021). A site's number counts its element's sites in the structure's order.", "Spin–orbit coupling is left out, which can move the gradients at and beside Te. In our tests it moved some heavy elements' by next to nothing, and Bi's in Bi₂Se₃ by over half.", "The gradient at Ni1, Ni2, Ni3 and Ni4 is less sure than the known error says. In our repeats of gradients over 0.3 × 10²¹ V/m² that passed our other checks, our DFT code's and VASP's sizes differed by over a quarter at 17 of 48 sites of Ni and 12 of 44 of Ir, against 4% of all others.", "The gradients are those of the magnetic state, whose order, uneven filling of the orbitals or slight distortion can give a site a gradient or an asymmetry that the structure's symmetry forbids. Where it makes a site's atoms differ, the largest is given. An NQR line leaves out the hyperfine field of that order, which would split it.", "The remaining notes are on the crystal's structure and ground state.", "In our tests on oxides of divalent Mn or Ni, the gap in r²SCAN with a U was mostly too narrow, by up to 1.8 eV.", "r²SCAN+U can choose the wrong magnetic order, or give one to a crystal that really has none."], "caution": "Some of these results are doubtful; see the notes after them.", "values": {"sites": {"Ni1": {"Vzz_1e21_V_per_m2": -1.91, "asymmetry": 0.27, "isotope": "61Ni", "quadrupole_coupling_size_MHz": 7.47, "highest_NQR_line_MHz": 3.78}, "Ni2": {"Vzz_1e21_V_per_m2": -3.32, "asymmetry": 0.11, "isotope": "61Ni", "quadrupole_coupling_size_MHz": 13.0, "highest_NQR_line_MHz": 6.52}, "Ni3": {"Vzz_1e21_V_per_m2": 1.33, "asymmetry": 0.29, "isotope": "61Ni", "quadrupole_coupling_size_MHz": 5.22, "highest_NQR_line_MHz": 2.65}, "Ni4": {"Vzz_1e21_V_per_m2": -1.35, "asymmetry": 0.99, "isotope": "61Ni", "quadrupole_coupling_size_MHz": 5.3, "highest_NQR_line_MHz": 3.05}, "Te1": {"Vzz_1e21_V_per_m2": 8.96, "asymmetry": 0.3}, "Te2": {"Vzz_1e21_V_per_m2": 9.82, "asymmetry": 0.16}, "O1": {"Vzz_1e21_V_per_m2": -13.8, "asymmetry": 0.42, "Vzz_axis": "at 85° to its shortest bond (to Te)", "isotope": "17O", "quadrupole_coupling_size_MHz": 8.52, "highest_NQR_line_MHz": 2.47}, "O2": {"Vzz_1e21_V_per_m2": 7.82, "asymmetry": 0.83, "Vzz_axis": "towards a neighbouring Te", "isotope": "17O", "quadrupole_coupling_size_MHz": 4.84, "highest_NQR_line_MHz": 1.32}, "O3": {"Vzz_1e21_V_per_m2": 7.78, "asymmetry": 0.8, "Vzz_axis": "towards a neighbouring Te", "isotope": "17O", "quadrupole_coupling_size_MHz": 4.82, "highest_NQR_line_MHz": 1.32}, "O4": {"Vzz_1e21_V_per_m2": 10.7, "asymmetry": 0.27, "Vzz_axis": "towards a neighbouring Te", "isotope": "17O", "quadrupole_coupling_size_MHz": 6.59, "highest_NQR_line_MHz": 1.95}, "O5": {"Vzz_1e21_V_per_m2": -15.5, "asymmetry": 0.43, "Vzz_axis": "at 89° to its shortest bond (to Ni)", "isotope": "17O", "quadrupole_coupling_size_MHz": 9.58, "highest_NQR_line_MHz": 2.78}, "O6": {"Vzz_1e21_V_per_m2": -9.53, "asymmetry": 0.86, "Vzz_axis": "at 78° to its shortest bond (to Ni)", "isotope": "17O", "quadrupole_coupling_size_MHz": 5.9, "highest_NQR_line_MHz": 1.6}}}, "structure": {"cell": {"a": 5.032, "b": 8.91, "c": 9.823, "beta": 103.4}, "sites": [["Ni", "2a", 0, 0, 0], ["Ni", "2a", 0, 0.3408, 0], ["Ni", "2b", 0, 0.8658, 0.5], ["Ni", "4c", 0.2362, 0.669, 0.7435], ["Te", "2a", 0, 0.6707, 0], ["Te", "2b", 0, 0.1948, 0.5], ["O", "4c", 0.0889, 0.0331, 0.3903], ["O", "4c", 0.1115, 0.5202, 0.8839], ["O", "4c", 0.1139, 0.8219, 0.8863], ["O", "4c", 0.1232, 0.1702, 0.8893], ["O", "4c", 0.1248, 0.7236, 0.3916], ["O", "4c", 0.1476, 0.3345, 0.383]], "relaxed_in": "r²SCAN+U (U = 2.4 eV on Ni)", "starting_structure": "a calculated one from the Alexandria database"}, "ground_state": {"method": "r²SCAN+U", "program": "our DFT code", "energy_above_hull_meV_per_atom": 112, "magnetic_order": "antiferromagnetic"}, "notes_on_the_results": {"notes": ["By Löwdin's projections, O1's p orbital along the axis of Vzz holds 1.89 electrons, and the two across it 1.57 each on average; O4's p orbital along the axis of Vzz holds 1.55 electrons, and the two across it 1.81 each on average; O5's p orbital along the axis of Vzz holds 1.91 electrons, and the two across it 1.55 each on average. These counts move charge from anions to cations, so they compare only between sites with like neighbours, and to about 0.03 electron. In our tests such counts followed large changes of a gradient, but not always those of about 10%.", "Where the asymmetry is near 1, Vzz's sign and axis say little."]}, "run_times": {"this_property": ["Our DFT code, r²SCAN+U single point with electric field gradients (38 atoms, 120 k-points, spin-polarised): 4.7 min on 16 vCPUs (AMD EPYC).", "Our DFT code, r²SCAN+U single point (38 atoms, 120 k-points, spin-polarised): 4.9 min on 16 vCPUs (AMD EPYC).", "Together these used 2.5 vCPU-hours."]}}